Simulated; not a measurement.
{"formula": "HgReO4", "space_group": "P2_1/c", "property": "effective masses", "method": {"name": "r²SCAN+rVV10 without spin–orbit coupling or phonons, as the bare bands' conductivity masses, averaged over each edge's carriers at 300 K", "program": "The DFT code and BoltzTraP2 26.3.1", "known_error": "We have no test on bands as narrow as its holes', whose masses depend strongly on the functional, and whose real carriers often hop as small polarons, while in our tests the electrons' masses of 12 semiconductors were 8% off HSE06's."}, "notes": ["A carrier's mass is the harmonic mean over directions.", "The distance to the next band is the least at one k-point, among the states within 0.1 eV of the edge.", "Spin–orbit coupling on its heavy atoms can change the masses markedly.", "Values are capped at 50 mₑ. A heavier mass is only rough, and the interpolation's noise can make it far too light.", "Coordinates of k are in the reciprocal axes of the conventional cell.", "The remaining notes are on the crystal's structure and ground state.", "The gap in r²SCAN+rVV10 is typically 20 to 30% too narrow, by our tests."], "values": {"electron_mass_mₑ": 2.7, "electron_masses_by_direction_mₑ": {"along b": 1.5, "at 2° from a": 2.3, "at 2° from the normal to the ab plane": "over 50"}, "electron_mass_within_layers_mₑ": 2.6, "electron_density_of_states_mass_mₑ": 4.7, "effective_density_of_conduction_states_at_300_K_per_cm3": 2.6e+20, "conduction_bottom_at": "zone-boundary point k = (0.5, 0.5, −0.5)", "distance_to_the_next_conduction_band_eV": 0.0, "hole_mass_mₑ": 3.2, "hole_masses_by_direction_mₑ": {"along b": 1.6, "at 5° from a": 4.0, "at 5° from the normal to the ab plane": 29}, "hole_mass_within_layers_mₑ": 2.8, "hole_density_of_states_mass_mₑ": 6.0, "effective_density_of_valence_states_at_300_K_per_cm3": 3.7e+20, "valence_top_at": "near k = (0.49, 0.47, −0.89)", "distance_to_the_next_valence_band_eV": 0.0}, "structure": {"cell": {"a": 5.577, "b": 4.962, "c": 14.987, "beta": 108.65}, "sites": [["Hg", "4e", 0.1059, 0.1732, 0.0623], ["Re", "4e", 0.3595, 0.1482, 0.3438], ["O", "4e", 0.1662, 0.0702, 0.2318], ["O", "4e", 0.2319, 0.0198, 0.4259], ["O", "4e", 0.3369, 0.5196, 0.1388], ["O", "4e", 0.3884, 0.0083, 0.8591]], "relaxed_in": "r²SCAN+rVV10", "starting_structure": "a calculated one from the Materials Project"}, "ground_state": {"method": "r²SCAN+rVV10", "program": "dft", "energy_above_hull_meV_per_atom": 0, "magnetic_order": "none"}, "notes_on_the_results": {"notes": ["The conduction band comes within 0.02 eV of its bottom at a point near k = (0.49, 0.47, −0.89) too.", "Electrons, whose edge lies at the zone-boundary point k = (0.5, 0.5, −0.5): 1.47 mₑ along b, 2.34 at 2° from a and 54 at 2° from the normal to the ab plane, with a harmonic mean of 2.66. Within the layers the mass runs from 1.47 mₑ along b to 10.4 at 21° from [101], with a harmonic mean of 2.57. Their band comes within 0.02 eV of that edge at a point near k = (0.49, 0.47, −0.89), where the gap counts as direct. Their density-of-states mass, with all bands and valleys, is 4.71 mₑ. Two bands meet at the edge, to within 5 meV."]}, "run_times": {"this_property": ["r²SCAN+rVV10 single point with band energies, 6 runs (24 atoms, 24 k-points): from 12 s (bands at 46 k-points) to 49 s (bands at 320 k-points) on 16 vCPUs (AMD EPYC), summing to 3.1 min.", "r²SCAN+rVV10 single point with band energies (24 atoms, 24 k-points, bands at 2 k-points): 27 s on 4 vCPUs (AMD EPYC).", "BoltzTraP2, band interpolation and Boltzmann transport (24 atoms, 4 bands, 644 irreducible k-points): 15 s on 4 vCPUs (AMD EPYC).", "Together these used 53 vCPU-minutes."]}}